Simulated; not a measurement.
{"formula": "LaYCo3", "space_group": "Cmcm", "property": "magnetic ground state among collinear orders", "method": {"name": "r²SCAN", "program": "dft", "known_error": "On metals of V to Ni other than oxides and halides in our tests, it told rightly whether a magnet has a net moment or is an antiferromagnet in 82 of 96, made strong magnets' net moments 14% too large on average, and gave moments to 13 of 22 that have no magnetic order. Its competing phases and elements may have used any of our builds. Put on one zero, their energies agreed within 0.13 meV per atom in nine of ten, but about one magnetic run in fifty ended in another state."}, "notes": ["The moments are spins alone, and a site's is that within a sphere whose radius is about 0.4 of its atom's shortest bond.", "A label such as Co1 counts that element's sites, in the structure's order.", "r²SCAN puts the magnetic metals Cr, Fe and Co too low in energy beside many of their compounds, so one that has been made can seem unstable, most of all where that element is among its competing phases.", "Plain r²SCAN's moments in the antiferromagnetic metals that we tested were about right where the measured ones are large, but 1 to 2 μB too high where those are about 2 μB or less. Plain r²SCAN also gives moments, small or large, to many metals that have no magnetic order."], "caution": "Some of these results are doubtful; see the notes after them.", "structure": {"cell": {"a": 4.278, "b": 23.612, "c": 3.975}, "sites": [["La", "4c", 0, 0.0726, 0.25], ["Y", "4c", 0, 0.7933, 0.25], ["Co", "4c", 0, 0.3772, 0.25], ["Co", "4c", 0, 0.4754, 0.25], ["Co", "4c", 0, 0.669, 0.25]], "relaxed_in": "r²SCAN", "starting_structure": "a calculated one from the Alexandria database"}, "values": {"magnetic_order": "antiferromagnetic", "kind_of_order_is_decided_in_this_method": true, "net_moment_μB_per_formula_unit": 0.0, "site_moments_μB": {"Y": [0.09, -0.09], "Co1": [1.61, -1.61], "Co2": [1.69, -1.69], "Co3": [1.55, -1.55]}, "list_of_orders": [{"order": "the ground state's order (spins opposed in none of the Co2–Co2 pairs at 2.29 Å, none of the Co1–Co2 pairs at 2.31 Å, all of the Co1–Co1 pairs at 4.34 Å and half of the Co3–Co3 pairs at 4.77 Å)", "energy_meV_per_magnetic_atom": -47}, {"order": "spins opposed in none of the Co2–Co2 pairs at 2.29 Å, none of the Co1–Co2 pairs at 2.31 Å, none of the Co1–Co1 pairs at 4.34 Å and all of the Co3–Co3 pairs at 4.77 Å", "energy_meV_per_magnetic_atom": -8.7}, {"order": "parallel spins", "energy_meV_per_magnetic_atom": 0}]}, "ground_state": {"method": "r²SCAN", "program": "dft", "energy_above_hull_meV_per_atom": 88}, "notes_on_the_results": {"notes": ["By their coarse meshes of k-points, the list's energies can be several meV off.", "Spins are parallel out to 4.01 Å, and opposed in all of the Co1–Co1 pairs at 4.28 Å and in all of the Co2–Co2 pairs at 4.28 Å.", "This is the lowest state found from 34 collinear starts. The list's distances and energies, per Co, are from rougher runs with fewer k-points, on the structure relaxed from parallel spins. With the two compared states relaxed and with the full k-points, this state lies 53 meV per Co below parallel spins. The list leaves out further states, from +24 up.", "In its magnetic order, a distortion shifts atoms by up to 0.03 Å, which is averaged out in the structure that is given."]}}